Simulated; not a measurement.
{"formula": "HfBi", "space_group": "Cmcm", "property": "plasma frequency and Fermi velocity", "method": {"name": "r²SCAN", "program": "The DFT code and BoltzTraP2 26.3.1", "known_error": "In our tests on 28 metals, its plasma frequencies missed the measured ones by 13% in the median and were mostly too high, most of all in the magnets Fe and FeSn, at 1.7 and 2.6 times the measured."}, "notes": ["BoltzTraP2 interpolated the bands from 926 irreducible k-points. The sums over the Fermi surface are at 300 K, without spin–orbit coupling. The plasma frequency is Drude's, unscreened. All electrons are taken to have one mean free path λ, which isn't calculated. Correlations that make electrons heavier are left out."], "caution": "The crystal's structure or ground state is in some doubt; see the notes after the results.", "structure": {"cell": {"a": 3.823, "b": 10.807, "c": 14.308}, "sites": [["Hf", "4c", 0, 0.1011, 0.25], ["Hf", "8f", 0, 0.4288, 0.11], ["Bi", "4c", 0, 0.8173, 0.25], ["Bi", "8f", 0, 0.141, 0.0501]], "relaxed_in": "r²SCAN", "starting_structure": "a calculated one from the Materials Project"}, "values": {"plasma_frequency_eV": 2.39, "rms_fermi_velocity_1e5_m_per_s": 3.36, "resistivity_times_mean_free_path_1e-16_ohm_m2": 30.6, "lowest_plasma_frequency_eV": 1.96, "highest_plasma_frequency_eV": 2.6, "resistivity_times_mean_free_path_along_best_axis_1e-16_ohm_m2": 25.8, "resistivity_times_mean_free_path_along_worst_axis_1e-16_ohm_m2": 43.1}, "ground_state": {"method": "r²SCAN", "program": "dft", "energy_above_hull_meV_per_atom": 0, "magnetic_order": "none"}, "notes_on_the_results": {"notes": ["The plasma frequency is 2.60 eV along c, 2.56 along a and 1.96 along b, with a root mean square of 2.39. On their own k-mesh, these sums have 0.48 states per eV and atom at the Fermi level.", "The resistivity times λ is 25.8 × 10⁻¹⁶ Ω m² along c, 27.7 along a and 43.1 along b, with a harmonic mean of 30.6.", "The remaining notes are on the crystal's structure and ground state.", "Learned potentials relaxed some other structures of this formula and put them higher, and DFT didn't calculate them, so one may still be lower."]}, "run_times": {"this_property": ["r²SCAN single point with band energies, 7 runs (12 atoms, 160 k-points): from 25 s (bands at 60 k-points) to 1.7 min (bands at 320 k-points) on 16 vCPUs (Intel Xeon), summing to 7.4 min.", "BoltzTraP2, band interpolation and Boltzmann transport, 4 runs (12 atoms, 8 bands): from 2 s (60 irreducible k-points) to 7 s (926 irreducible k-points) on 4 vCPUs (AMD EPYC), summing to 16 s.", "Together these used 2.0 vCPU-hours."]}}